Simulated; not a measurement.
{"material": "amorphous Al₄₈Si₃₈Hf₁₄ oxide", "family": "optical oxide films and glasses", "design": {"base": "Al", "second": "Si", "second_percent": 38, "third": "Hf", "third_percent": 14, "fourth": null, "fourth_percent": 0}, "nominal_atomic_percent": {"Al": 17.39, "Hf": 5.07, "O": 63.77, "Si": 13.77}, "method": "The learned potential PET-MAD-S 1.6 cooled 6 melts of about 101 atoms (starting temperature 3700 to 4200 K) at 81 to 92 K/ps, with its pressure corrected to DFT's, to 45% of their starting temperature, and then to 300 K in a few ps. r²SCAN+rVV10 then relaxed each glass's atoms and volume at 0 K. Springs kept the hot anions from pairing. So fast a quench leaves more disorder than a real glass has, and the composition may really crystallise or unmix. VASP then calculated the cells in r²SCAN+rVV10 at one k-point, without spin. A cell counts as relaxed if no force is over 0.15 eV/Å. A learned potential proposes how the ions follow a strain or a field, and directions in which it slides are pinned. That can leave one cell's modulus a fifth too high. The moduli are Voigt's averages, an upper bound. Neighbours are counted within 1.32 times the cation's usual distance to its three nearest anions, and their means are over the cations. The mean bond length averages each kind of bond's median. The formation energy is from the elements' crystals and molecules, whose runs had their own cutoff and k-meshes, with no correction. The electrons' responses are plain r²SCAN's. The spectrum is of independent electrons on a finer mesh, with the empty bands raised by HSE06's shift. Tauc's line is fitted where α is 30,000 to 200,000 per cm, and no gap is given where it ends well below the cells' lowest transitions. The index is at 633 nm, from ε∞ in a finite field, with that spectrum's dispersion.", "check_against_measurements": {"summary": "Against measurements on dense films and bulk glasses of oxides and oxynitrides, this method's mean error, and its root-mean-square error in a change, were: density 1% low and 5% (45 cases); Young's modulus 18% low and 21% (29 cases); index 1% high and 3% (34 cases); dielectric constant κ 3% low and 37% (76 cases); Tauc gap 13% low and 23% (31 cases, and 1 with no value). Over amorphous materials of all sorts, they were 1% high and 2% for 50 bond lengths, and 1% high and 13% for 53 coordination numbers. No formation energy or thermal conductivity was compared.", "properties": {"density": {"bar": "met", "least_change_taken_as_resolved": "12%"}, "Young's modulus": {"bar": "missed, with an error in a change of 21% (23% among films), against a bar of 11% and 64% for predicting no change", "least_change_taken_as_resolved": "26%"}, "refractive index": {"bar": "missed, with an error in a change of 4.1% among films, against a bar of 3.5% and 19% for predicting no change", "least_change_taken_as_resolved": "7%"}, "dielectric constant κ": {"bar": "missed, with an error in a change of 37% (45% among films), against a bar of 15% and 90% for predicting no change", "least_change_taken_as_resolved": "57%"}, "Tauc gap": {"bar": "missed, with an error in a change of 23%, against a bar of 9% and 39% for predicting no change", "least_change_taken_as_resolved": "26%"}, "mean bond length": {"bar": "missed, with an error in a change of 2.7% among films, against a bar of 2% and 22% for predicting no change", "least_change_taken_as_resolved": "4%"}, "mean coordination number": {"bar": "missed, with an error in a change of 13% (15% among films), against a bar of 10% and 69% for predicting no change", "least_change_taken_as_resolved": "17%"}}}, "density_g_per_cm3": {"mean": 3.651, "standard_error": 0.06, "cells": 6}, "youngs_modulus_gpa": {"mean": 99.497, "standard_error": 6.335, "cells": 6}, "refractive_index": {"mean": 1.655, "standard_error": 0.008, "cells": 4}, "static_dielectric_constant": {"mean": 7.498, "standard_error": 0.233, "cells": 4}, "tauc_gap_ev": {"mean": 6.217, "standard_error": 0.078, "cells": 4}, "mean_coordination": {"mean": 4.441, "standard_error": 0.009, "cells": 6}, "mean_bond_length_angstrom": {"mean": 1.789, "standard_error": 0.003, "cells": 6}, "formation_energy_ev_per_atom": {"mean": -3.157, "standard_error": 0.008, "cells": 6}, "reuss_lower_bound_on_youngs_modulus_gpa": 84.59, "neighbours": {"Al": {"O": {"number": 4.396, "median_distance_angstrom": 1.797}}, "Hf": {"O": {"number": 5.833, "median_distance_angstrom": 2.087}}, "O": {"Al": {"number": 1.204, "median_distance_angstrom": 1.797}, "Hf": {"number": 0.452, "median_distance_angstrom": 2.087}, "Si": {"number": 0.868, "median_distance_angstrom": 1.623}}, "Si": {"O": {"number": 4.0, "median_distance_angstrom": 1.623}}}, "spectrum": {"note": "Near and below the gap it includes the defect states that so fast a quench leaves.", "photon_energy_ev": [5.2, 5.7, 6.2, 6.7, 7.2, 7.7, 8.2, 8.7, 9.2], "epsilon_2": [0.003, 0.005, 0.025, 0.114, 0.423, 0.802, 1.241, 1.568, 1.687]}, "notes_on_the_results": {"remarks": ["HSE06's highest filled and lowest empty levels at Γ, which may be a defect's, lie 5.09, 5.98, 6.11, 5.79 eV apart in the cells. It puts the six levels on each side of the gap 1.20 eV further apart, on average, than r²SCAN does.", "Tauc's line is fitted to the cells' mean r²SCAN spectrum of independent electrons, raised by that much, where α is 30,000 to 200,000 cm⁻¹. α first reaches 10,000 cm⁻¹ at 6.50 eV and 100,000 cm⁻¹ at 7.40 eV.", "The cells' own indices are 1.678, 1.649, 1.648, 1.646, and those cells' mean density is 3.725 g/cm³."]}, "run_times": ["melt and quench on the learned potential PET-MAD-S 1.6 (with VASP's single points, to correct its pressure), 6 runs (97 to 102 atoms): 6,013 to 6,856 s each on 4 vCPUs (AMD EPYC, Intel Xeon).", "r²SCAN+rVV10 relaxation in VASP, 6 runs (97 to 102 atoms): 296 to 673 s each on 16 vCPUs (AMD EPYC).", "r²SCAN response to a field in VASP, 4 runs (97 to 102 atoms): 467 to 1,980 s each on 16 vCPUs (AMD EPYC, Intel Xeon).", "r²SCAN+rVV10 force constants in VASP, 4 runs (97 to 102 atoms): 473 to 742 s each on 16 vCPUs (AMD EPYC).", "r²SCAN+rVV10 elastic constants in VASP, 6 runs (97 to 102 atoms): 799 to 1,421 s each on 16 vCPUs (AMD EPYC, Intel Xeon).", "HSE06 levels in VASP, 4 runs (97 to 102 atoms): 119 to 290 s each on 16 vCPUs (AMD EPYC).", "r²SCAN optical spectrum in VASP, 4 runs (97 to 102 atoms): 565 to 757 s each on 16 vCPUs (AMD EPYC)."]}